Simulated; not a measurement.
{"formula": "BeGeN2", "space_group": "I-42d", "property": "point defect", "of": {"defect": "Be on Ge's site"}, "method": {"name": "r²SCAN supercell at one k-point, searched from several starting structures in PBEsol, corrected for its size, and set against HSE06's band edges", "program": "VASP 6.6.1, with our DFT code for the band edges and the permittivity, and pydefect 0.10.1 for the correction", "known_error": "This sort of defect wasn't checked systematically, but donors' levels deeper than 0.1 eV were 0.4 eV from measured ones on average, and anion vacancies' 0.6 eV, and localised holes were up to 0.8 eV too deep; formation energies were 0.5 eV off for Schottky and Frenkel pairs, nearly all in halides, and a like calculation of neutral oxygen vacancies was 0.8 eV off."}, "notes": ["Charges from +4 to −2 were calculated, in a supercell of 96 atoms whose images lie 9.8 Å apart. There, at one mean-value k-point, away from Γ, VASP relaxed 26 defect structures with PBEsol, and then, with r²SCAN, the best at each charge that the defect held. A relaxation stops, often at its first step in the second functional, once it is predicted to gain under 4 meV more in the first or 8 meV in the second, and that gain is counted. One that runs out of steps may have up to 50 meV left. The size correction (after Kumagai and Oba) uses a static permittivity of 8.9 to 9.5 by axis.", "This Be has no valence electron left to give once the defect's charge is −2, so at +2 the further holes are on the host's atoms. Only the nearest neighbours are listed, so longer bonds may be left out. HSE06 often makes so wide a gap too narrow, by a few tenths of an eV or, in the widest, by over 2 eV, so levels may lie further from one edge or both than is given, and one just inside the true gap may be missed. The edges' error also passes into the formation energies of charged states, and of those with a shallow or localised carrier.", "The remaining notes are on the crystal's structure and ground state.", "The gap in r²SCAN is typically 20 to 30% too narrow, by our tests."], "caution": "Some of these results are doubtful; see the notes after them.", "values": {"host_band_gap_eV": 4.46, "stable_charges": null, "transition_levels": [{"charges": "0/-1", "above_valence_band_eV": null, "below_conduction_band_eV": null}, {"charges": "-1/-2", "above_valence_band_eV": 1.65, "below_conduction_band_eV": 2.81, "kind": "hole localised at the defect"}], "formation_energy_with_fermi_level_at_valence_band_top_eV": {"0": null, "-1": 4.7, "-2": 6.36}, "formation_energy_with_fermi_level_in_mid_gap_eV": 1.9, "growth_for_these_energies": {"chemical_potentials_from_elements_at_0_K_eV": {"Be": -1.52, "Ge": 0.0}, "in_equilibrium_with": ["elemental Ge", "solid Be₃N₂ from the Materials Project"]}, "unpaired_electrons": {"-1": 1, "-2": 0}, "capture_of_a_carrier": {"charge_before": -1, "captures": "electron", "zero_phonon_line_eV": 2.81, "relaxation_energy_eV": 1.01, "mean_phonon_energy_meV": 71, "huang_rhys_factor": 14.1, "classical_barrier_to_nonradiative_capture_eV": 0.81, "emission_peak_if_radiative_eV": 1.8, "emission_width_at_300_K_eV": 0.67}}, "structure": {"cell": {"a": 4.177, "c": 8.429}, "sites": [["Be", "4a", 0, 0, 0], ["Ge", "4b", 0, 0, 0.5], ["N", "8d", 0.2321, 0.25, 0.125]], "relaxed_in": "r²SCAN", "starting_structure": "a calculated one from the Alexandria database"}, "ground_state": {"method": "r²SCAN", "program": "our DFT code", "energy_above_hull_meV_per_atom": 0, "magnetic_order": "none"}, "notes_on_the_results": {"notes": ["Aligned by the mean electrostatic potential, HSE06's valence-band top lies 0.60 eV below r²SCAN's, and its conduction-band bottom 0.07 eV above r²SCAN's, whose gap is 3.79 eV with the supercell's settings. Unless it is said below, a deep level stays put while those edges move, so its depth changes by that edge's shift.", "The level (0/−1) isn't given: a further hole may well be held like the one before it, but this method can't show how deeply. At the level (−1/−2) the hole is localised on a single N (one with 3 Be and 1 Ge neighbours). Its energy is taken from the orbital that it empties, in the distorted cell with that orbital filled, since r²SCAN would spread it out, and moves with the valence-band top from r²SCAN to HSE06.", "At a charge of −2, it has 4 N at 1.79 Å, where Ge had 4 N at 1.86 Å. At a charge of +2, it has 3 N at 1.55 to 1.62 Å, where Ge had 4 N at 1.86 Å (of which 1 N is now 2.33 Å away), and lies 0.7 Å off the site, and one N atom has moved 1.6 Å off its site, and two N have formed a bond of 1.27 Å. At a charge of −1 the defect has the localised hole. 57% of its orbital is on one N. The N's 3 bonds to Be, of 1.71 to 1.79 Å, lengthen by between 0.01 and 0.49 Å, and its bond to Ge, of 1.82 Å, lengthens by 0.03 Å. The N moves 0.25 Å relative to those neighbours.", "At a charge of +4 it or the atoms near it can rearrange, but the best such structure that was found misses being stable by 0.36 eV where it comes nearest: it has 3 N at 1.57 to 1.78 Å, where Ge had 4 N at 1.86 Å (of which 2 N are now 2.23 to 2.86 Å away), and lies 1.7 Å off the site, and one N atom has moved 1.9 Å towards the defect's site, and two N have formed a bond of 1.17 Å.", "By these energies the crystal can't form from N₂ at 1000 K and 1 bar (−1.03 eV for N), so the growth that needs the least of that gas is taken, whether or not it is the best.", "At a charge of −1 the defect can capture an electron from the conduction-band bottom, which frees 2.81 eV. The atoms then move, by 1.4 amu^½ Å in mass-weighted distance, and give 1.01 eV to phonons, so the emission peaks at 1.80 eV. Of that relaxation, 0.18 eV is the correction for the cell's size, mostly for the ions' polarisation beyond it. The motion and its forces are only those within the cell. By the forces that set off that motion, the phonons' mean energy is 71 meV, and so the Huang–Rhys factor is 14. That makes the band 0.63 eV wide at half its height in the cold, and 0.67 eV at 300 K. The two states' parabolas cross 0.81 eV up, which is the classical barrier to capture without light. Any error in HSE06's gap passes into these energies. Stiff modes rule the phonons' mean energy, so the Huang–Rhys factor is a lower bound. In our tests in GaN, this method's emission peaks were 0.15 to 0.9 eV too low.", "These further numbers aren't settled. By r²SCAN's own states, at +4, +3, +2, +1, 0, −1 and −2, without the trapped one, the metastable (0/−1) lies 0.02 eV above the valence-band top, and (+2/−1) lies 0.57 eV above the valence-band top.", "Whether a charge more positive than 0 is stable isn't known, since that turns on an energy that this method can't give.", "These numbers aren't settled, and are only for information. The charges that came out stable are +2, −1 and −2. With the Fermi level at the valence-band top, the formation energy came out at 3.44 eV at a charge of +4, 3.20 eV at +3, 3.08 eV at +2, 3.85 eV at +1 and 4.57 eV or less at 0. A bound isn't a run's energy, but that of the next charge with a weakly bound carrier added. Counted from the valence-band top, the runs put the level (+2/−1) at 0.54 eV.", "With the Fermi level less than 1.28 eV below the conduction-band bottom its energy is below zero, so it would form until it had pushed the Fermi level back.", "Another form of this crystal is 3 meV per atom lower, so this one may be unstable to a distortion that this supercell can't hold."]}, "run_times": {"this_property": ["Our DFT code, r²SCAN single point (8 atoms, 128 k-points): 6 s on 4 vCPUs (AMD EPYC).", "Our DFT code, HSE06 single point with band energies (8 atoms, 75 k-points, bands at 1 k-point): 10 s on 16 vCPUs (AMD EPYC).", "Our DFT code, r²SCAN single point with band energies (8 atoms, 245 k-points, bands at 4 k-points): 4 s on 4 vCPUs (AMD EPYC).", "Our DFT code, r²SCAN DFPT Γ-point phonons, permittivity and Born charges with their ground state (8 atoms, 128 k-points, further k-points of its own for the field's response): 21 s on 4 vCPUs (AMD EPYC).", "pydefect, finite-size charge corrections, 30 runs: 2 to 7 s each on 4 vCPUs (AMD EPYC), summing to 87 s.", "Its runs, timed or not, include those on the perfect crystal, and any on an element, but not those behind its hull of competing phases."]}}